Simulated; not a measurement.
{"formula": "Li4RaB2N4", "space_group": "C2/c", "property": "spin–orbit splittings at the band edges", "method": {"name": "r²SCAN with spin–orbit coupling", "program": "dft", "known_error": "In our tests on 11 semiconductors with no atom heavier than tellurium, r²SCAN's split-off energies were typically 5% under the measured ones (in Carrier and Wei, arXiv:cond-mat/0403409), while its gaps are usually too narrow, and its spin splittings have had only one test against measurement (Sakano et al., arXiv:1205.3005)."}, "notes": ["The bands, and so the gap, were made self-consistent with spin–orbit coupling, with no atom moved.", "The crystal has an inversion, which with time reversal keeps every level twofold, so no band's spins are split.", "Coordinates of k are in the reciprocal axes of the conventional cell.", "The remaining notes are on the crystal's structure and ground state.", "Nearly all the compounds of Ra from which the hull is built are copies of like elements' compounds, so a missing competing phase is likelier than usual.", "The gap in r²SCAN is typically 20 to 30% too narrow, by our tests."], "caution": "The crystal's structure or ground state is in some doubt; see the notes after the results.", "structure": {"cell": {"a": 8.2, "b": 8.133, "c": 8.113, "beta": 105.4}, "sites": [["Li", "8f", 0.082, 0.0902, 0.1225], ["Li", "8f", 0.1328, 0.3043, 0.3783], ["Ra", "4e", 0, 0.686, 0.25], ["B", "8f", 0.2245, 0.4465, 0.0952], ["N", "8f", 0.1198, 0.3339, 0.1284], ["N", "8f", 0.1698, 0.0581, 0.4401]], "relaxed_in": "r²SCAN", "starting_structure": "a guess, made by putting other elements into another crystal's structure, with its cell estimated from like compounds, by learned potentials and a fit to DFT's volumes"}, "values": {"r²SCAN_gap_without_the_coupling_eV": 3.2, "r²SCAN_gap_with_the_coupling_eV": 3.21, "valence_top_at": "zone-boundary point k = (0, 1, 0)", "conduction_bottom_at": "Γ", "valence_spin_splitting_meV": 0, "valence_spin_splitting_coefficient_α_eV_Å": 0, "conduction_spin_splitting_meV": 0, "conduction_spin_splitting_coefficient_α_eV_Å": 0}, "ground_state": {"method": "r²SCAN", "program": "dft", "energy_above_hull_meV_per_atom": 0, "magnetic_order": "none"}, "notes_on_the_results": {"notes": ["Without the coupling, neither edge is a threefold level that lies clear of the other bands, so no split-off energy is given.", "The remaining notes are on the crystal's structure and ground state.", "The crystal's relaxation moved far from the starting structure.", "The crystal's relaxation began in space group P-1 with 22 atoms in the primitive cell, and ended within 0.03 Å of the higher symmetry of space group C2/c."]}, "run_times": {"this_property": ["r²SCAN+SOC single point with band energies (22 atoms, 40 k-points, with a search for the band edges over many further k-points): 6.3 min on 16 vCPUs (Intel Xeon)."]}}